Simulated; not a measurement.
{"formula": "(NH4)2HAsO4", "space_group": "P2_1/c", "property": "relaxed structure and formation energy", "method": {"name": "r²SCAN+rVV10", "program": "dft", "known_error": "On molecular and organic crystals with hydrogen in our tests, none with a Hubbard U, it put 14 formation energies 0.1 eV per atom below their measured enthalpies, and made volumes 5% too small, on average. Its competing phases and elements may have used any of our builds. Put on one zero, their energies agreed within 0.13 meV per atom in nine of ten, but about one magnetic run in fifty ended in another state."}, "notes": ["The hull is built from a list of measured and predicted phases of these elements, in the same method. Most of those were relaxed by a learned potential and then loosely by DFT, which in a few left the potential's cell as it was.", "The formation energy leaves out zero-point energy, which matters with so much hydrogen, and in our tests those of compounds rich in N–H bonds lay 0.06 to 0.19 eV per atom below their measured enthalpies.", "The cohesive energy is relative to free atoms, and not to free molecules.", "A label such as N1 counts that element's sites, in the structure's order.", "Our list of phases has no other structure of this formula, so none was compared.", "In a crystal of molecules, the gap in r²SCAN+rVV10 was typically 35 to 45% narrower than by G₀W₀ in our tests."], "values": {"formation_energy_eV_per_atom": -0.849, "energy_above_hull_meV_per_atom": 8, "cohesive_energy_eV_per_atom": 3.67, "band_gap_eV": 4.77, "gap_is_direct": true, "least_direct_gap_eV": 4.77, "density_g_per_cm3": 2.09, "volume_Å3_per_atom": 8.73, "magnetic_order": "none", "dimensions_of_bonding": 0, "is_polar": false, "nearest_neighbours_Å": {"H–O": 1.01, "N–H": 1.03, "As–O": 1.68}, "neighbours": {"N1 and N2": "4 H at 1.03 to 1.04 Å", "H1, H3, H7 and H8": "1 N at 1.03 to 1.04 Å, facing 1 O at 1.79 to 1.88 Å (N–H···O 152 to 175°)", "H2, H4, H6 and H9": "1 N at 1.04 Å, facing 1 O at 1.70 to 1.74 Å (N–H···O 173 to 179°)", "H5": "1 O at 1.01 Å, facing 1 O at 1.59 Å (O–H···O 169°)", "As": "4 O (2 at 1.68, 1 at 1.69 and 1 at 1.74 Å) [AsO₄ tetrahedron, angles 103 to 113°]", "O1 and O2": "1 As at 1.68 Å", "O3": "1 H at 1.01 Å and 1 As at 1.74 Å", "O4": "1 H at 1.59 Å (bonded to another atom) and 1 As at 1.69 Å"}, "lowest_mixture_of_other_formulas": [{"formula": "(NH4)3AsO4·3H2O", "space_group": "P2_1/c", "share_of_atoms": 0.453, "formation_energy_eV_per_atom": -0.864}, {"formula": "NH4AsO2", "space_group": "P2_1/c", "share_of_atoms": 0.375, "formation_energy_eV_per_atom": -0.835}, {"formula": "H2O", "space_group": "R-3", "share_of_atoms": 0.141, "formation_energy_eV_per_atom": -1.067, "structure_is_from": "the Materials Project"}, {"formula": "N2", "space_group": "P4_2/mnm", "share_of_atoms": 0.031, "formation_energy_eV_per_atom": -0.047, "structure_is_from": "the Materials Project"}], "energy_above_that_mixture_meV_per_atom": 8}, "measured": ["Measured at an unlisted temperature: a = 10.966 Å, b = 6.851 Å, c = 8.113 Å and β = 108.83° (Weil, Acta Crystallographica E, 2012; COD 2236302). The relaxed volume is 3.1% smaller. In the measured cell, the relaxed fractional coordinates put every atom but H within 0.12 Å of its measured place, and every H within 0.31 Å. A measured place of H is often rough, above all where it was found with X-rays, which hardly see H and put it too near the atom that it is bonded to.", "Measured: density 1.989 g/cm³ (monoclinic, single crystal).", "Measured: density 1.99 g/cm³ (298 K).", "Measured: formation enthalpy -280.24 kcal/mol, or -0.75952 eV/atom (298 K).", "Measured: formation enthalpy -0.75952 eV/atom (298 K).", "Measured: formation enthalpy -1181.6 kJ/mol (single crystal, 298.15 K).", "Measured: volume 9.01 Å³/atom (293 K, diffraction)."], "structure": {"cell": {"a": 10.895, "b": 6.826, "c": 7.955, "beta": 109.17}, "sites": [["N", "4e", 0.0499, 0.1148, 0.2074], ["N", "4e", 0.3772, 0.1159, 0.1547], ["H", "4e", 0.0014, 0.1201, 0.2995], ["H", "4e", 0.0166, 0.6632, 0.4119], ["H", "4e", 0.0841, -0.0237, 0.1949], ["H", "4e", 0.1259, 0.2162, 0.2445], ["H", "4e", 0.3277, 0.6197, 0.9425], ["H", "4e", 0.3238, 0.1094, 0.0194], ["H", "4e", 0.333, 0.2142, 0.2154], ["H", "4e", 0.3809, -0.0216, 0.2114], ["H", "4e", 0.4707, 0.1646, 0.1684], ["As", "4e", 0.2523, 0.6036, 0.1845], ["O", "4e", 0.1136, 0.7313, 0.108], ["O", "4e", 0.2375, 0.1008, 0.7929], ["O", "4e", 0.2976, 0.5141, 0.0088], ["O", "4e", 0.3742, 0.7544, 0.8121]], "relaxed_in": "r²SCAN+rVV10", "before_relaxation": {"source": "a measured one from the Crystallography Open Database", "space_group": "P2_1/c", "cell": {"a": 10.966, "b": 6.851, "c": 8.113, "beta": 108.83}, "sites": [["N", "4e", 0.0507, 0.1231, 0.2039], ["N", "4e", 0.3786, 0.1202, 0.1429], ["H", "4e", 0.006, 0.131, 0.281], ["H", "4e", 0.009, 0.667, 0.398], ["H", "4e", 0.078, 0.003, 0.192], ["H", "4e", 0.112, 0.209, 0.229], ["H", "4e", 0.314, 0.593, 0.953], ["H", "4e", 0.331, 0.108, 0.032], ["H", "4e", 0.336, 0.203, 0.194], ["H", "4e", 0.382, 0.009, 0.184], ["H", "4e", 0.454, 0.164, 0.163], ["As", "4e", 0.2504, 0.6074, 0.1783], ["O", "4e", 0.1114, 0.7308, 0.1096], ["O", "4e", 0.2411, 0.0977, 0.7853], ["O", "4e", 0.2912, 0.5211, 0.0027], ["O", "4e", 0.3698, 0.7484, 0.7987]]}}, "notes_on_the_results": {"notes": ["DFT reaches this structure both by itself and after a learned potential has taken the relaxation's first steps. No distortion of lower symmetry was looked for, except any that an order of spins or orbitals brings, so the crystal may be unstable against one.", "The strongest bonds, judged by their lengths, form separate HAsO₄ and NH₄ groups, and the shortest contact between those is H–O at 1.59 Å. That joins two of one kind of part, and not parts of different kinds. Between atoms other than H it is O–O at 2.59 Å.", "The formation energy is relative to N₂ molecules, H₂ molecules, grey As and O₂ molecules.", "The relaxed crystal is itself among the listed phases, one from the Materials Project, and the Materials Project or the COD lists a sample in its space group.", "No moments survive from a start with parallel spins.", "The band gap is direct, at Γ."]}, "run_times": {"relaxation_and_ground_state": ["The learned potential PET-MAD, first guess at the structure, which DFT may not use (64 atoms): 38 s on 4 vCPUs (AMD EPYC).", "r²SCAN+rVV10 single point, 2 runs (64 atoms, 18 k-points, spin-polarised): 9 s each on 16 vCPUs (AMD EPYC).", "r²SCAN+rVV10 relaxation, 4 runs (64 atoms): from 14 s (12 k-points, 6 steps) to 54 s (18 k-points, 11 steps) on 16 vCPUs, summing to 1.7 min.", "r²SCAN+rVV10 single point with band energies, 2 runs (64 atoms, 18 k-points): 11 s (bands at 5 k-points) and 21 s (bands at 55 k-points) on 16 vCPUs (AMD EPYC).", "Together these used 44 vCPU-minutes."]}}